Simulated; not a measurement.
{"formula": "Co8Pd", "space_group": "I4/mmm", "property": "magnetic moments under pressure", "method": {"name": "r²SCAN, from cells of slightly less and more volume with the shape and atoms relaxed, at 0 K", "program": "dft", "known_error": "In our tests of r²SCAN on three strongly magnetic metals, the net moment's fall with pressure was within 12% of the measured one in two of them, but three times too small in YFe₂, and in 29 crystals whose d ln m/d ln V was 1 or more, another meta-GGA found no magnetic order in half, and typically differed by a factor of two in the rest."}, "notes": ["The remaining notes are on the crystal's structure and ground state.", "r²SCAN puts the magnetic metals Cr, Fe and Co too low in energy beside many of their compounds, so one that has been made can seem unstable, most of all where that element is among its competing phases.", "r²SCAN can give a metal moments that are too large, or that the real one lacks, and can choose the wrong order."], "values": {"log_moment_slope_with_log_volume": 0.53, "hydrostatic_bulk_modulus_GPa": 191}, "structure": {"cell": {"a": 7.598, "c": 3.545}, "sites": [["Co", "8h", 0.3275, 0.3275, 0], ["Co", "8i", 0.3382, 0, 0], ["Pd", "2a", 0, 0, 0]], "relaxed_in": "r²SCAN", "starting_structure": "a calculated one from the Alexandria database"}, "ground_state": {"method": "r²SCAN", "program": "dft", "energy_above_hull_meV_per_atom": 42, "magnetic_order": "ferromagnetic"}, "notes_on_the_results": {"notes": ["With 2% less and more volume (steps of 0.02 in ln V), and the shape and atoms relaxed, in the same magnetic order, the pressure changes by +3.95 and −3.68 GPa, which is a bulk modulus of 191 GPa. Each 1% of volume changes a by 0.38% and c by 0.25%.", "The integral of the spin density's size, which is 1.93 μB per atom, changes by −1.13% when squeezed and by +0.99% when stretched, so d ln m/d ln V is 0.53. The net moment changes by −0.190 and +0.156 μB per formula unit."]}, "run_times": {"this_property": ["r²SCAN relaxation in a fixed cell, 5 runs (9 atoms, 1,029 k-points, spin-polarised): from 20 s (1 step) to 35 s (3 steps) on 16 vCPUs (AMD EPYC), summing to 2.4 min."]}}